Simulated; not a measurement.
{"formula": "Ba2NiC2", "space_group": "P-3m1", "property": "band gap", "method": {"name": "HSE06, without phonons or spin–orbit coupling", "program": "dft", "known_error": "In our tests HSE06 closed several narrow gaps, of up to 0.3 eV, and an optical one of 0.75 eV. A zero can also be false where the real crystal has a lower symmetry."}, "notes": ["The remaining notes are on the crystal's structure and ground state.", "r²SCAN can give a metal moments that are too large, or that the real one lacks, and can choose the wrong order."], "values": {"band_gap_eV": 0.0, "sizes_of_the_largest_moments_within_atomic_spheres_μB": {"Ba": 0.12}}, "structure": {"cell": {"a": 5.168, "c": 4.931}, "sites": [["Ba", "2d", "1/3", "2/3", 0.2859], ["Ni", "1a", 0, 0, 0], ["C", "2c", 0, 0, 0.3675]], "relaxed_in": "r²SCAN", "starting_structure": "a guess, made by putting other elements into another crystal's structure, and relaxing or resizing it with learned potentials"}, "ground_state": {"method": "r²SCAN", "program": "dft", "energy_above_hull_meV_per_atom": 0, "band_gap_eV": 0.0, "magnetic_order": "ferromagnetic", "kind_of_order_is_decided_in_this_method": false}, "notes_on_the_results": {"notes": ["Neither spin has a gap at the Fermi level in HSE06."]}, "run_times": {"this_property": ["HSE06 single point with band energies (5 atoms, 144 k-points, bands at 6 k-points, spin-polarised): 2.2 min on 16 vCPUs (AMD EPYC)."]}}